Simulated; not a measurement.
{"formula": "SrSn2F6", "space_group": "C2/c", "property": "orbital make-up of the electronic states", "method": {"name": "r²SCAN, with Löwdin's projections of the states", "program": "our DFT code", "known_error": "In our tests on 61 crystals, our DFT code and VASP agreed within 0.05 eV on a centre and 1 point on a share nine times in ten, but another choice of orbitals often changes a share by 10 to 60% of itself, and typically moves a centre by 0.1 eV, or by 0.3 for an early metal's d and 0.7 for a metal's p."}, "notes": ["Our DFT code projects the states on free atoms' orbitals, made orthogonal by Löwdin's method, and our own script averages over energy, so counts and shares are approximate.", "A shell's centre is the mean energy of the middle 80% of its filled states, over all its element's atoms, and its marks are the means around their 10% and 90% points. Its count includes its share of the bonds, so a formally empty shell has one too.", "What a shell has below the lowest energy that is counted, as in the 2s bands of N, O and F, is left out, so its count can be short.", "Energies are from the valence-band top, and states are counted down to −12 eV, or −17 for Sn 5s. A shell may have gaps between its marks, so its centre is a mean and needn't be a level. Weight in a distant band can pull a mark far out, and the centre too.", "The shares of the highest filled and the lowest empty state are means over any states that are degenerate with them. Those within 0.3 eV can differ, since a flatter band nearby can outweigh that state.", "The rest of the states lies in shells that aren't named, such as most elements' outer s, or in no orbital, as between the atoms. Most metals' empty p shells aren't projected on, so their neighbours' counts and shares take in part of that weight.", "The empty d shell of Sr is projected on for the shares, and not for the counts.", "The d shell of Sr is wide enough to take in part of the neighbours' states, so its weight in the filled states can be too high.", "These states are calculated without spin–orbit coupling, which would split Sn 5p.", "The remaining notes are on the crystal's structure and ground state.", "The gap of a halide in r²SCAN is typically 25 to 35% too narrow, by our tests."], "caution": "The crystal's structure or ground state is in some doubt; see the notes after the results.", "structure": {"cell": {"a": 11.547, "b": 7.908, "c": 7.944, "beta": 124}, "sites": [["Sr", "4e", 0, 0.1356, 0.25], ["Sn", "8f", 0.1671, 0.4114, 0.7657], ["F", "8f", 0.0831, 0.3567, 0.1267], ["F", "8f", 0.1326, 0.0115, 0.5976], ["F", "8f", 0.2048, 0.3942, 0.5327]], "relaxed_in": "r²SCAN", "starting_structure": "a calculated one from the Alexandria database"}, "values": {"filled_shells": {"Sn 5s": {"electrons_per_atom": 1.6, "centre_eV": -3.34, "lower_mark_eV": -7.3, "upper_mark_eV": -0.2}, "Sn 5p": {"electrons_per_atom": 0.9, "centre_eV": -3.34, "lower_mark_eV": -5.4, "upper_mark_eV": -0.5}, "F 2p": {"electrons_per_atom": 5.7, "centre_eV": -4.03, "lower_mark_eV": -5.7, "upper_mark_eV": -2.9}}, "shares_within_0.3_eV_of_the_valence_band_top_percent": {"Sn 5s": 54, "F 2p": 28, "Sn 5p": 14, "Sr 4d": 1, "the rest": 2}, "shares_within_0.3_eV_of_the_conduction_band_bottom_percent": {"Sn 5p": 71, "F 2p": 10, "Sr 4d": 3, "Sn 5s": 2, "the rest": 14}, "shares_of_the_highest_filled_state_percent": {"Sn 5s": 56, "F 2p": 29, "Sn 5p": 12, "Sr 4d": 2, "the rest": 1}, "shares_of_the_lowest_empty_state_percent": {"Sn 5p": 69, "F 2p": 9, "Sr 4d": 4, "Sn 5s": 1, "the rest": 17}}, "ground_state": {"method": "r²SCAN", "program": "our DFT code", "energy_above_hull_meV_per_atom": 18, "magnetic_order": "none"}, "notes_on_the_results": {"notes": ["The remaining notes are on the crystal's structure and ground state.", "The crystal lies 18 meV per atom above another structure of this formula, one built by analogy in space group P-1."]}, "run_times": {"this_property": ["Our DFT code, r²SCAN single point with density of states, 2 runs (18 atoms, 5×5×5 k-mesh, 10×10×10 k-mesh for the density of states): 46 s to 2.1 min each on 16 vCPUs.", "Of these, the runs added for the analysis of the shells (methods run: r²SCAN) used 34 vCPU-minutes.", "Of these, the runs added for the analysis of the band edges (methods run: r²SCAN) used 12 vCPU-minutes.", "A calculation may also rest on runs that weren't added for it."]}}